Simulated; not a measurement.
{"formula": "MgAgBi", "space_group": "F-43m", "property": "band gap", "method": {"name": "HSE06, without phonons or spin–orbit coupling, but for the values that name the coupling", "program": "dft", "known_error": "In our tests HSE06 closed several narrow gaps, of up to 0.3 eV, and an optical one of 0.75 eV. A zero can also be false where the real crystal has a lower symmetry."}, "caution": "The crystal's structure or ground state is in some doubt; see the notes after the results.", "values": {"band_gap_eV": 0.0, "band_gap_with_spin_orbit_eV": 0.0}, "structure": {"cell": {"a": 6.642}, "sites": [["Mg", "4a", 0, 0, 0], ["Ag", "4c", 0.25, 0.25, 0.25], ["Bi", "4b", 0.5, 0.5, 0.5]], "relaxed_in": "r²SCAN+rVV10", "starting_structure": "a calculated one, made by putting other elements into a structure from the Materials Project or the Crystallography Open Database and relaxing it with the learned potential PET-OMat"}, "ground_state": {"method": "r²SCAN+rVV10", "program": "dft", "energy_above_hull_meV_per_atom": 43, "band_gap_eV": 0.0, "band_gap_with_spin_orbit_eV": 0.0, "magnetic_order": "none"}, "notes_on_the_results": {"notes": ["When HSE06 is made self-consistent with spin–orbit coupling, there is still no gap.", "The remaining notes are on the crystal's structure and ground state.", "Learned potentials relaxed some other structures of this formula and put them higher, and DFT didn't calculate them, so one may still be lower."]}, "run_times": {"this_property": ["HSE06 single point with band energies (3 atoms, 6×6×6 k-mesh, bands at 1 k-point): 12 s on 16 vCPUs (Intel Xeon).", "r²SCAN+SOC single point with band energies (3 atoms, 7×7×7 k-mesh, with a search for the band edges over many further k-points): 5 s on 4 vCPUs (AMD EPYC).", "HSE06+SOC single point (3 atoms, 6×6×6 k-mesh): 27 s on 16 vCPUs (AMD EPYC).", "r²SCAN single point, 2 runs (3 atoms): 3 s (5×5×5 k-mesh) and 9 s (14×14×14 k-mesh) on 4 vCPUs (AMD EPYC).", "r²SCAN single point with band energies (3 atoms, 9×9×9 k-mesh, bands at 108 k-points): 8 s on 4 vCPUs (AMD EPYC).", "Together these used 12 vCPU-minutes."]}}